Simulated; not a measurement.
{"formula": "Ca4LaO(BO3)3", "space_group": "Cm", "property": "electronic permittivity and Born charges", "method": {"name": "HSE06 perturbation theory, with the ions held, on the structure from r²SCAN", "program": "dft", "known_error": "In our tests of HSE06 on 19 crystals without moments, the electronic permittivity was typically 2% from the measured one, and at worst 35% too low."}, "notes": ["The indices and the reflectance, at normal incidence, hold well below the gap and above the vibrations, and the polarisability is by Clausius and Mossotti's relation. A single permittivity is a mean over directions, and the single index and the reflectance follow from the mean electronic permittivity. The principal indices are listed lowest first, and the birefringence is their spread.", "Tensors have x along a and y in the plane of a and b, and a Born tensor is that of the atom at its site's listed position, with a row for each direction of the field. An element's sites are numbered in the structure's order.", "The structure's stability wasn't tested in HSE06.", "The remaining notes are on the crystal's structure and ground state.", "The gap in r²SCAN is typically 20 to 30% too narrow, by our tests."], "structure": {"cell": {"a": 8.147, "b": 16.047, "c": 3.628, "beta": 101.4}, "sites": [["Ca", "4b", 0, 0.1144, 0], ["Ca", "4b", 0.1287, 0.3186, 0.3381], ["La", "2a", 0.3532, 0, 0.6652], ["B", "2a", 0.7412, 0, 0.3764], ["B", "4b", 0.3128, 0.1958, 0.7578], ["O", "2a", 0.1734, 0, 0.0818], ["O", "2a", 0.5683, 0, 0.279], ["O", "4b", 0.1601, 0.1687, 0.5588], ["O", "4b", 0.322, 0.2707, 0.9453], ["O", "4b", 0.326, 0.4252, 0.4247], ["O", "4b", 0.4554, 0.1485, 0.7631]], "relaxed_in": "r²SCAN", "starting_structure": "a measured one from the Crystallography Open Database"}, "values": {"electronic_permittivity": 2.91, "refractive_index": 1.71, "principal_refractive_indices": [1.686, 1.709, 1.72], "birefringence": 0.033, "reflectance_below_the_gap": 0.068, "electronic_polarisability_Å3_per_formula_unit": 21.6, "electronic_permittivity_tensor": [[2.94, 0, 0.04], [0, 2.92, 0], [0.04, 0, 2.86]], "born_charges_e": [{"site": "Ca1", "mean": 2.42, "tensor": [[2.53, -0.19, 0.06], [-0.14, 2.33, -0.02], [0.07, -0.06, 2.4]]}, {"site": "Ca2", "mean": 2.37, "tensor": [[2.36, -0.12, 0.01], [-0.11, 2.38, -0.08], [0, -0.06, 2.39]]}, {"site": "La", "mean": 3.87, "tensor": [[3.54, 0, -0.3], [0, 3.59, 0], [-0.25, 0, 4.48]]}, {"site": "B1", "mean": 2.11, "tensor": [[2.96, 0, 0.64], [0, 2.81, 0], [0.56, 0, 0.58]]}, {"site": "B2", "mean": 1.93, "tensor": [[2.28, -0.36, 0.51], [-0.43, 2.24, 0.83], [0.51, 0.81, 1.26]]}, {"site": "O1", "mean": -2.43, "tensor": [[-2.44, 0, 0.14], [0, -1.86, 0], [0.13, 0, -2.97]]}, {"site": "O2", "mean": -2.06, "tensor": [[-3.0, 0, -0.25], [0, -1.42, 0], [-0.22, 0, -1.76]]}, {"site": "O3", "mean": -1.84, "tensor": [[-2.0, -0.21, -0.45], [-0.22, -1.77, -0.17], [-0.45, -0.16, -1.76]]}, {"site": "O4", "mean": -1.87, "tensor": [[-1.6, 0.05, -0.07], [0.05, -2.35, -0.51], [-0.05, -0.5, -1.67]]}, {"site": "O5", "mean": -1.88, "tensor": [[-1.98, 0.44, -0.16], [0.38, -2.3, 0.11], [-0.14, 0.09, -1.36]]}, {"site": "O6", "mean": -1.88, "tensor": [[-2.12, 0.23, -0.02], [0.26, -2.09, -0.18], [-0.06, -0.13, -1.43]]}]}, "ground_state": {"method": "r²SCAN", "program": "dft", "energy_above_hull_meV_per_atom": 1, "magnetic_order": "none"}, "run_times": {"this_property": ["HSE06 single point (18 atoms, 10 k-points): 13 s on 16 vCPUs (AMD EPYC).", "HSE06 DFPT permittivity and Born charges with their ground state (18 atoms, 10 k-points): 2.8 min on 16 vCPUs (AMD EPYC).", "Together these used 49 vCPU-minutes."]}}